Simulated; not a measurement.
{"formula": "LaScAu4Zn2", "space_group": "R-3m", "property": "relaxed structure and formation energy", "method": {"name": "r²SCAN", "program": "our DFT code", "known_error": "On alloys and other crystals with few anions or none in our tests, it missed measured formation enthalpies by 0.05 eV per atom and volumes by 1.5% on average. Its competing phases and elements may have used any of our builds. Put on one zero, their energies agreed within 0.13 meV per atom in nine of ten, but about one magnetic run in fifty ended in another state."}, "notes": ["A learned potential took the relaxation's first steps, and DFT finished it. No distortion of lower symmetry was looked for, except any that an order of spins or orbitals brings, so the crystal may be unstable against one.", "The values with spin–orbit coupling rest on a further run, with no atom moved. All the others leave it out. In our tests on six compounds, our DFT code and VASP differed by 0.01 eV per atom on average in the coupling's effect on the formation energy.", "The hull is built from a list of measured and predicted phases of these elements, in the same method. Most of those were relaxed by a learned potential and then loosely by DFT, which in a few left the potential's cell as it was.", "In our tests the cohesive energies of 22 transition metals missed by 0.4 eV per atom on average, and a compound carries its elements' errors in proportion.", "The states at the Fermi level are averaged over about 0.1 eV.", "A label such as Au1 counts that element's sites, in the structure's order.", "Our list of phases has no other structure of this formula, so none was compared."], "structure": {"cell": {"a": 4.541, "c": 26.764}, "sites": [["La", "3a", 0, 0, 0], ["Sc", "3b", 0, 0, 0.5], ["Au", "6c", 0, 0, 0.124], ["Au", "6c", 0, 0, 0.3966], ["Zn", "6c", 0, 0, 0.2359]], "relaxed_in": "r²SCAN", "before_relaxation": {"source": "a calculated one from the Alexandria database", "space_group": "R-3m", "cell": {"a": 4.602, "c": 26.614}, "sites": [["La", "3a", 0, 0, 0], ["Sc", "3b", 0, 0, 0.5], ["Au", "6c", 0, 0, 0.1257], ["Au", "6c", 0, 0, 0.3951], ["Zn", "6c", 0, 0, 0.2384]]}}, "values": {"formation_energy_eV_per_atom": -0.65, "energy_above_hull_meV_per_atom": 66, "cohesive_energy_eV_per_atom": 3.72, "band_gap_eV": 0.0, "states_at_fermi_level_per_eV_per_atom": 0.59, "unenhanced_sommerfeld_coefficient_mJ_per_K2_per_mol_of_atoms": 1.39, "density_g_per_cm3": 11.49, "volume_Å3_per_atom": 19.92, "magnetic_order": "none", "formation_energy_with_spin_orbit_eV_per_atom": -0.668, "band_gap_with_spin_orbit_eV": 0.0, "states_at_fermi_level_with_spin_orbit_per_eV_per_atom": 0.6, "dimensions_of_bonding": 3, "is_polar": false, "nearest_neighbours_Å": {"Au–Zn": 2.72, "Sc–Au": 2.77, "La–Au": 3.12}, "neighbours": {"La": "8 Au (6 at 3.12 and 2 at 3.32 Å)", "Sc": "8 Au (2 at 2.77 and 6 at 2.86 Å) and 6 Zn at 3.21 Å", "Au1": "4 Zn (3 at 2.72 and 1 at 2.99 Å), 3 Sc at 2.86 Å, 3 Au at 3.08 Å and 1 La at 3.32 Å", "Au2": "1 Sc at 2.77 Å, 3 Zn at 2.78 Å, 3 Au at 3.08 Å and 3 La at 3.12 Å", "Zn": "7 Au (3 at 2.72, 3 at 2.78 and 1 at 2.99 Å) and 3 Sc at 3.21 Å"}, "shortest_distances_of_other_pairs_Å": {"La–Zn": 3.7}, "lowest_mixture_of_other_formulas": [{"formula": "LaAu2Zn2", "space_group": "I4/mmm", "share_of_atoms": 0.625, "formation_energy_eV_per_atom": -0.622, "structure_is_from": "OQMD"}, {"formula": "ScAu2", "space_group": "I4/mmm", "share_of_atoms": 0.375, "formation_energy_eV_per_atom": -0.874, "structure_is_from": "the Materials Project"}], "energy_above_that_mixture_meV_per_atom": 66}, "notes_on_the_results": {"notes": ["The formation energy is relative to double hcp La, hcp Sc (ferromagnetic in r²SCAN, unlike the real metal; the moments lower that metal by about 40 meV per Sc atom), fcc Au and hcp Zn.", "No lower state came from starting with parallel spins."]}, "run_times": {"relaxation_and_ground_state": ["The learned potential PET-MAD, first guess at the structure, which DFT may not use (8 atoms): 10 s on 4 vCPUs (AMD EPYC).", "Our DFT code, r²SCAN single point, 5 runs (8 atoms): from 6 s (50 k-points, spin-polarised) to 17 s (578 k-points) on 4 vCPUs (AMD EPYC), summing to 57 s.", "Our DFT code, r²SCAN relaxation (8 atoms, 256 k-points, 4 steps): 12 s on 4 vCPUs (AMD EPYC).", "Our DFT code, r²SCAN single point with band energies (8 atoms, 338 k-points, bands at 156 k-points): 9 s on 16 vCPUs (AMD EPYC).", "Our DFT code, r²SCAN single point with density of states (8 atoms, 196 k-points, 1,568-point k-mesh for the density of states): 8 s on 16 vCPUs (AMD EPYC).", "Our DFT code, r²SCAN+SOC single point with density of states (8 atoms, 196 k-points, 1,568-point k-mesh for the density of states): 24 s on 16 vCPUs (AMD EPYC).", "Together these used 16 vCPU-minutes."]}}